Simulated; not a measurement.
{"formula": "MgS", "space_group": "Fm-3m", "property": "a first look at the mean thermal expansion and, from orthorhombic up, each axis's", "method": {"name": "quasi-harmonic phonons in a learned potential, starting from the crystal as relaxed in r²SCAN", "program": "the learned potential PET-OMat", "settings": {"potential": "PET-OMat"}, "run_in": "PET-OMat", "by_quantity": ["bulk modulus: PET-OMat, Reuss's bound at 300 K, on a structure that the potential relaxed and DFT didn't", "Grüneisen parameter, linear thermal expansion: PET-OMat, quasi-harmonic to first order, on a structure that the potential relaxed and DFT didn't, at 300 K", "heat capacity: PET-OMat, quasi-harmonic to first order, at constant pressure, on a structure that the potential relaxed and DFT didn't, at 300 K", "mean linear thermal expansion: PET-OMat, quasi-harmonic to first order, on a structure that the potential relaxed and DFT didn't"], "in_general": "The potential, not DFT, relaxes the crystal, whose phonons are calculated with it pulled and pushed. Grüneisen's relation gives the expansion, at the volume of 0 K. A potential's phonons can change erratically with strain. Which axis expands most is often wrong. The potential gives the forces and stresses. Our own scripts relax the crystal and take its compliance and force constants by finite differences, phonopy interpolates those, and the scripts sum over the modes.", "caveats": ["This first-order formula was chosen here over the full quasi-harmonic one because it matched measured expansions better, and this crystal may have been among those compared."]}, "notes": ["Thermal expansion, quasi-harmonic to first order, in the learned potential PET-OMat, which learned PBE. The potential itself relaxed the crystal, to 17.84 Å³ per atom, and every value here is for that structure, which DFT didn't relax. The phonons are on a dense mesh, with the crystal pulled and pushed a little. It leaves out electrons, spins, defects, melting and other changes of phase, and any anharmonicity beyond the modes' shift with strain."], "values": {"mean_linear_thermal_expansion_at_300_K_by_a_learned_potential_in_10⁻⁶/K": 16.4, "mean_linear_thermal_expansion_from_300_to_1000_K_by_a_learned_potential_in_10⁻⁶/K": 17.6, "mean_Grüneisen_parameter_at_300_K_by_a_learned_potential": 1.69, "thermal_pressure_coefficient_at_300_K_by_a_learned_potential_in_MPa/K": 3.55, "Reuss_bulk_modulus_at_300_K_by_a_learned_potential_in_GPa": "70.0 (and 73.9 at 0 K without vibrations)", "heat_capacity_at_constant_pressure_at_300_K_by_a_learned_potential_in_J/(K·mol_of_atoms)": 23.3, "thermal_expansion_along_a_at_300_K_by_a_learned_potential_in_10⁻⁶/K": 16.4, "thermal_expansion_along_b_at_300_K_by_a_learned_potential_in_10⁻⁶/K": 16.4, "thermal_expansion_along_c_at_300_K_by_a_learned_potential_in_10⁻⁶/K": 16.4}, "structure": {"cell": {"a": 5.204}, "sites": [["Mg", "4a", 0, 0, 0], ["S", "4b", 0.5, 0.5, 0.5]], "relaxed_in": "r²SCAN", "starting_structure": "a measured one from the Crystallography Open Database"}, "notes_on_the_results": {"notes": ["At 300 K the mean linear coefficient is 16.4 × 10⁻⁶/K. The mean coefficient is 8.4 at 100 K, 14.6 at 200 K, 17.1 at 400 K, 17.5 at 500 K, 17.8 at 700 K and 17.9 at 1000 K, and averages 17.6 from 300 to 1000 K. The modes and the stiffness are kept as at 0 K, so a real crystal's coefficient usually rises further when hot.", "At 300 K the coefficient is the mean Grüneisen parameter, 1.69, times the heat capacity, 2.09 J/(K cm³), over three times the bulk modulus, 72.0 GPa by Reuss's bound, all at the volume that zero-point motion gives at 0 K. The first two multiply to the thermal pressure coefficient, by which the pressure rises at fixed volume: 3.55 MPa/K.", "The lowest third of the modes, at 148 cm⁻¹ on average and with 55% of their kinetic energy on Mg, have a Grüneisen parameter of 1.13, and add 3.8 × 10⁻⁶/K to the mean coefficient. For the middle third (215 cm⁻¹, 51% on S) those are 2.19 and 7.1, and for the highest (286 cm⁻¹, 54% on S) 1.79 and 5.4.", "Zero-point motion changes the static crystal's volume by +0.87%, and warming to 300 K by a further +0.92%. That takes the bulk modulus from the static crystal's 73.9 GPa to 70.0. The heat capacity at 300 K is 22.7 J/(K·mol of atoms) at constant volume, and 23.3 at constant pressure."]}, "run_times": {"this_calculation": ["The learned potential PET-OMat, relaxation (2 atoms): 8 s on 4 vCPUs (AMD EPYC).", "The learned potential PET-OMat, relaxation, and quasi-harmonic phonons in supercells (2-atom unit cell): 20 s on 4 vCPUs (AMD EPYC).", "Together these used 1.9 vCPU-minutes."]}}